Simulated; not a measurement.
{"formula": "SrNiRuGa2", "space_group": "I-4m2", "property": "Bader charges", "method": {"name": "r²SCAN, with Bader's analysis of the density", "program": "our DFT code", "known_error": "In our tests on over 100 crystals, our DFT code's and VASP's mean charges of an element differed by 0.01 e in the median, and by about 0.3 e at most, in perchlorates, where our DFT code's match a calculation with all the electrons."}, "notes": ["A Bader charge is not an oxidation state: in a salt it's usually smaller, and in an alloy it also counts how the atoms share the space.", "Our own script averages the atoms' charges, and gives any maximum of the density on a bond between two like atoms of a non-metal or metalloid to those atoms.", "Electrons between the atoms, as in an electride, count as an atom's unless the density has a maximum there."], "structure": {"cell": {"a": 4.251, "c": 10.388}, "sites": [["Sr", "2a", 0, 0, 0], ["Ni", "2c", 0, 0.5, 0.25], ["Ru", "2d", 0, 0.5, 0.75], ["Ga", "4e", 0, 0, 0.3599]], "relaxed_in": "r²SCAN", "starting_structure": "a calculated one from the Alexandria database"}, "values": {"mean_charges_e": {"Sr": 1.4, "Ni": -0.38, "Ru": -0.74, "Ga": -0.14}, "mean_basin_volumes_Å3": {"Sr": 18.3, "Ni": 16.4, "Ru": 21.7, "Ga": 18.8}}, "ground_state": {"method": "r²SCAN", "program": "our DFT code", "energy_above_hull_meV_per_atom": 16, "magnetic_order": "none"}, "run_times": {"this_property": ["Our DFT code, r²SCAN single point with Bader charges (5 atoms, 972 k-points): 28 s on 4 vCPUs (AMD EPYC)."]}}